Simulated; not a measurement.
{"formula": "CuSc5S8", "space_group": "F-43m", "property": "spin–orbit splittings at the band edges", "method": {"name": "r²SCAN with spin–orbit coupling", "program": "dft", "known_error": "In our tests on 11 semiconductors with no atom heavier than tellurium, r²SCAN's split-off energies were typically 5% under the measured ones (in Carrier and Wei, arXiv:cond-mat/0403409), while its gaps are usually too narrow, and its spin splittings have had only one test against measurement (Sakano et al., arXiv:1205.3005)."}, "notes": ["The bands, and so the gap, were made self-consistent with spin–orbit coupling, with no atom moved.", "The remaining notes are on the crystal's structure and ground state.", "r²SCAN puts Cu's and Ag's filled d levels too high, so such a compound's gap is typically 0.6 to 1.1 eV too narrow, and can close."], "structure": {"cell": {"a": 10.577}, "sites": [["Cu", "4a", 0, 0, 0], ["Sc", "4c", 0.25, 0.25, 0.25], ["Sc", "16e", 0.6304, 0.6304, 0.6304], ["S", "16e", 0.3832, 0.3832, 0.3832], ["S", "16e", 0.8715, 0.8715, 0.8715]], "relaxed_in": "r²SCAN", "starting_structure": "a calculated one from the Alexandria database"}, "values": {"r²SCAN_gap_without_the_coupling_eV": 1.23, "r²SCAN_gap_with_the_coupling_eV": 1.2, "valence_top_at": "Γ", "conduction_bottom_at": "Γ", "valence_split_off_energy_eV": 0.047, "valence_spin_splitting_meV": 0, "valence_spin_splitting_coefficient_α_eV_Å": "under 0.05", "conduction_spin_splitting_meV": 0}, "ground_state": {"method": "r²SCAN", "program": "dft", "energy_above_hull_meV_per_atom": 40, "magnetic_order": "none"}, "notes_on_the_results": {"notes": ["Without the coupling, the valence edge at Γ is a threefold level. With it, the edge there is twofold, counting spins, and a fourfold level lies 47 meV lower, which is the split-off energy. The coupling has the reverse of its sign in p orbitals, so papers often give this energy a minus sign.", "Without the coupling, the conduction edge isn't a threefold level that lies clear of the other bands, so it gets no split-off energy.", "Spins at the valence edge: the band's two branches lie within 1 meV of each other. Near Γ they have no splitting that is linear in k, or one with a coefficient under 0.05 eV Å.", "Spins at the conduction edge: the band's two branches lie within 1 meV of each other. At Γ the level is fourfold, or nearly, so no one linear coefficient describes it."]}, "run_times": {"this_property": ["r²SCAN+SOC single point with band energies (14 atoms, 3×3×3 k-mesh, with a search for the band edges over many further k-points): 27 s on 16 vCPUs (AMD EPYC)."]}}